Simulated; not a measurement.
{"formula": "Gd2O2(SeO4)", "space_group": "I-42m", "property": "altermagnetism and spin splitting", "method": {"name": "r²SCAN", "program": "dft", "known_error": "Its classing of a given order agreed with a second analysis for all 137 antiferromagnets in our tests, and r²SCAN overstated the largest splitting by 40% in the one metal that we set against photoemission (Yang et al., arXiv:2405.12575)."}, "notes": ["These values belong to the calculated collinear order, which may well not be the real one, and another order would have others.", "In the calculated order, spins are opposed in all of the Gd–Gd pairs at 3.60 Å and in none at 4.08 Å. The real crystal's pattern can be another.", "The remaining notes are on the crystal's structure and ground state.", "The gap in r²SCAN is typically 20 to 30% too narrow, by our tests.", "r²SCAN can choose the wrong magnetic order, or give one to a crystal that really has none."], "caution": "The crystal's structure or ground state is in some doubt; see the notes after the results.", "structure": {"cell": {"a": 4.084, "c": 15.123}, "sites": [["Gd", "4e", 0, 0, 0.3208], ["Se", "2a", 0, 0, 0], ["O", "4d", 0, 0.5, 0.25], ["O", "8i", 0.2242, 0.2242, 0.066]], "relaxed_in": "r²SCAN", "starting_structure": "a calculated one, made by putting other elements into a structure from the Materials Project or the Crystallography Open Database and relaxing it with the learned potential PET-OMat"}, "values": {"is_altermagnet": true, "largest_spin_moment_within_a_sphere_μB": 6.86, "wave_type": "d", "mean_splitting_in_the_top_1_eV_of_filled_states_eV": 0.026, "mean_splitting_in_the_bottom_1_eV_of_empty_states_eV": 0.018, "largest_splitting_in_those_filled_states_eV": 0.147, "is_clearly_below_other_sorts_of_order": false, "best_other_order_less_best_altermagnet_meV_per_magnetic_atom": 0.0}, "ground_state": {"method": "r²SCAN", "program": "dft", "energy_above_hull_meV_per_atom": 71, "magnetic_order": "antiferromagnetic"}, "notes_on_the_results": {"notes": ["It is an altermagnet, of d-wave type. No translation or inversion takes one spin's atoms to the other's, but a fourfold rotoinversion does. So the two spins' bands are split, with a sign that changes across two surfaces through Γ. Of the orders that were searched, the best that isn't an altermagnet lies within 0.5 meV per Gd of it, which is too close to rank. That compares the best order of each sort on the structure and k-points of the search's rougher runs, and so leaves out what each gains by relaxing. The two oppose about the same shares of the near pairs of spins, so a list of orders by those shares may show them as one. An order that alternates from cell to cell is no altermagnet. For each of the 3 distinct ways to double the cell, the one that is most like this order was also run, with no atom moved from this order's own relaxed structure. The lowest of those, which alternates across the (001) planes, lies within 0.5 meV per Gd of it, which is too close to rank. The energy that is given for the best other order counts the lowest of the doubled cells too.", "The splittings leave out spin–orbit coupling, and are between each band and the same band of the other spin at its k-point. A mean splitting is over a mesh of 1,009 k-points that is skewed to keep off the planes where symmetry allows no splitting. The largest splitting found in the top 1 eV of the filled states is 0.15 eV, between −1.04 and −0.89 eV from the valence top, at a point near k = (0.5, 0.28, 0.03). Bands are paired in order of energy, which understates a splitting where they cross. Here k is in the reciprocal axes of the conventional cell.", "The remaining notes are on the crystal's structure and ground state.", "The crystal lies 71 meV per atom above another structure of this formula, one built by analogy with a form of La₂SO₆, in space group C2/c."]}, "run_times": {"this_property": ["r²SCAN single point with band energies (9 atoms, 400 k-points, bands at 504 k-points, spin-polarised): 75 s on 16 vCPUs (Intel Xeon).", "r²SCAN single point, 3 runs (spin-polarised): from 38 s (9 atoms, 200 k-points) to 53 s (18 atoms, 100 k-points) on 4 vCPUs (Intel Xeon), summing to 2.2 min.", "r²SCAN single point (18 atoms, 100 k-points, spin-polarised): 48 s on 16 vCPUs (Intel Xeon).", "Together these used 42 vCPU-minutes."]}}